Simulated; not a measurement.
{"formula": "Pd5Ga3", "space_group": "Pbam", "property": "optical response and colour of a metal", "method": {"name": "r²SCAN", "program": "dft", "known_error": "In our tests on 21 metals, its reflectance near 633 nm missed the measured one by 4 percentage points in the median, but by 19 to 28 in copper, TiN and AuAl₂, and in an earlier test by 38 in VN."}, "notes": ["The spectrum is that of independent particles, without local fields or spin–orbit coupling. The free electrons' damping isn't calculated, but taken as 0.1 eV. The transitions between bands are smeared by 0.1 eV, and their lifetimes, which would smooth peaks and dips, are left out.", "A reflectance is a flat surface's at normal incidence, and the colour is that of its mirror reflection in daylight. They and ε are means over polarisations. The film is free-standing and has that mean ε, and the sunlight is AM1.5G. The sphere is far smaller than the wavelength, and a value for a range is a mean over photon energy.", "The lowest plasmon is taken as the first energy at which ε₁ rises through zero with an ε₂ under 2, or under 5 if that zero is sharp."], "caution": "The crystal's structure or ground state is in some doubt; see the notes after the results.", "structure": {"cell": {"a": 5.463, "b": 10.586, "c": 4.029}, "sites": [["Pd", "2a", 0, 0, 0], ["Pd", "4g", 0.0987, 0.2688, 0], ["Pd", "4h", 0.1878, 0.6046, 0.5], ["Ga", "2c", 0, 0.5, 0], ["Ga", "4h", 0.1514, 0.8541, 0.5]], "relaxed_in": "r²SCAN", "starting_structure": "a calculated one from the Materials Project"}, "values": {"unscreened_plasma_energy_of_free_electrons_eV": 3.74, "least_unscreened_plasma_energy_over_polarisations_eV": 3.56, "polarisation_of_plasmon_and_onset": "along c", "lowest_plasmon_eV": null, "interband_onset_eV": null, "reflectance_percent": {"450 nm": 52, "550 nm": 59, "633 nm": 61, "650 nm": 62}, "permittivity_at_633_nm": {"ε1": -6.7, "ε2": 19}, "interband_ε2": {"0.5 eV": 58, "0.75 eV": 63, "1 eV": 60, "1.25 eV": 36, "1.5 eV": 23, "2 eV": 19, "3 eV": 10, "5 eV": 7.2}, "plasmonic_quality_−ε1/ε2_at_633_nm": 0.35, "colour_CIELAB": {"L*": 81, "a*": 0, "b*": 6, "C*": 6}, "sunlight_absorbed_by_an_opaque_piece_percent": 37, "daylight_through_a_10_nm_film_percent": 26, "width_of_hyperbolic_range_eV": 0.0, "absorption_of_a_small_sphere_in_water_um2_per_um3": {"400 to 700 nm": 20, "700 to 1350 nm": 4.4}, "mean_interband_ε2_from_800_to_2500_nm": 49}, "ground_state": {"method": "r²SCAN", "program": "dft", "energy_above_hull_meV_per_atom": 13, "magnetic_order": "none"}, "notes_on_the_results": {"notes": ["The free electrons' plasma energy is 3.74 eV (3.6 along a, 3.6 along b and 4.0 along c). The plasmon is given for light polarised along c, where the crystal conducts best. That polarisation's ε₁ first rises through zero at 0.64 eV, but with an ε₂ of 54 that is too damped to count as a plasmon. That polarisation has no plasmon up to 24 eV.", "Up to 8 eV, the mean ε₂ of the transitions between bands has a local peak of 71 at 0.8 eV. For light polarised along c, the ε₂ of the transitions between bands is already over 1 at 0.3 eV, the lowest energy that is looked at, so no onset is given.", "At 633 nm, depending on the polarisation, it reflects 58% along a, 65% along b and 60% along c, a contrast of 7 points.", "The absorption of a small sphere of it in water has no strong, clear peak between 0.5 and 5 eV, but rises to 53 μm² per μm³ by 5 eV. The sphere's plasmon needs ε₁ near −3.5 and a small ε₂.", "From 6.08 eV to 6.89 eV, ε₁ is negative for one polarisation and positive for another, and that is the widest of several such stretches. But to count as hyperbolic it has to be larger in size than ε₂ in both, and no such range is 0.05 eV wide. Within that stretch it comes nearest at 6.30 eV, where ε is 0.38 + 6.2i along a, −0.38 + 6.3i along b and −0.26 + 6.3i along c.", "The remaining notes are on the crystal's structure and ground state.", "Learned potentials relaxed some other structures of this formula and put them higher, and DFT didn't calculate them, so one may still be lower."]}, "run_times": {"this_property": ["r²SCAN single point with independent-particle optics (16 atoms, 252 k-points, 122 empty bands): 86 min on 4 vCPUs (AMD EPYC)."]}}